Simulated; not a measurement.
{"formula": "Ti2NiPtGa2", "space_group": "P-6m2", "property": "electric field gradients and quadrupole couplings", "method": {"name": "r²SCAN", "program": "our DFT code", "known_error": "These runs use our DFT code's usual PAW data, as the ground state did."}, "notes": ["The gradients are for atoms at rest. Vzz is the tensor's principal value of largest size. A coupling is the size of eQVzz/h, for the isotope's tabulated quadrupole moment Q (Stone, IAEA, INDC(NDS)-0833, 2021). A site's number counts its element's sites in the structure's order.", "Spin–orbit coupling is left out, which can move the gradients at and beside Pt. In our tests it moved some heavy elements' by next to nothing, and Bi's in Bi₂Se₃ by over half.", "We haven't compared a gradient at Pt with measurement, so the known error doesn't cover it.", "The gradients are those of the magnetic state, whose order, uneven filling of the orbitals or slight distortion can give a site a gradient or an asymmetry that the structure's symmetry forbids. Where it makes a site's atoms differ, the largest is given. An NQR line leaves out the hyperfine field of that order, which would split it."], "caution": "Some of these results are doubtful; see the notes after them.", "values": {"sites": {"Ti": {"Vzz_1e21_V_per_m2": -3.73, "asymmetry": 0.03, "isotope": "49Ti", "quadrupole_coupling_size_MHz": 22.3, "highest_NQR_line_MHz": 4.77}, "Ni": {"Vzz_1e21_V_per_m2": 2.35, "asymmetry": 0.05, "isotope": "61Ni", "quadrupole_coupling_size_MHz": 9.19, "highest_NQR_line_MHz": 4.6}, "Pt": {"Vzz_1e21_V_per_m2": 26.5, "asymmetry": 0.01, "Vzz_axis": "along c (towards a neighbouring Ga)"}, "Ga1": {"Vzz_1e21_V_per_m2": 10.6, "asymmetry": 0.0, "isotope": "69Ga", "quadrupole_coupling_size_MHz": 43.7, "highest_NQR_line_MHz": 21.8}, "Ga2": {"Vzz_1e21_V_per_m2": 9.43, "asymmetry": 0.02, "isotope": "69Ga", "quadrupole_coupling_size_MHz": 39.0, "highest_NQR_line_MHz": 19.5}}}, "structure": {"cell": {"a": 4.278, "c": 5.507}, "sites": [["Ti", "2g", 0, 0, 0.24], ["Ni", "1c", "1/3", "2/3", 0], ["Pt", "1f", "2/3", "1/3", 0.5], ["Ga", "1d", "1/3", "2/3", 0.5], ["Ga", "1e", "2/3", "1/3", 0]], "relaxed_in": "r²SCAN", "starting_structure": "a calculated one from the Open Quantum Materials Database"}, "ground_state": {"method": "r²SCAN", "program": "our DFT code", "energy_above_hull_meV_per_atom": 45, "magnetic_order": "antiferromagnetic"}, "notes_on_the_results": {"notes": ["By Löwdin's projections in our DFT code, Pt's d orbitals hold 8.93 electrons, and dxy + dx²−y² − (dxz + dyz)/2 − dz² is −0.05, with z along the axis of Vzz. These counts move charge from anions to cations, so they compare only between sites with like neighbours, and to about 0.03 electron. A positive imbalance makes Vzz more positive, but uneven p orbitals, which aren't counted, often outweigh it.", "The gradient at Pt is what is left of large parts that cancel.", "The gradient at Ni is less sure than the known error says. In our repeats of gradients over 0.3 × 10²¹ V/m² that passed our other checks, our DFT code's and VASP's sizes differed by over a quarter at 17 of 48 sites of Ni, against 4% of the sites of most other elements.", "At Ti, Ni, Ga1 and Ga2, a coarser mesh of k-points may change the gradient by up to a quarter, or by 0.04 × 10²¹ V/m² where it is small.", "The remaining notes are on the crystal's structure and ground state.", "DFT often gives a metal weak moments that the real one lacks, so this one's may not be real."]}, "run_times": {"this_property": ["Our DFT code, r²SCAN single point with electric field gradients (12 atoms, 1,080 k-points, spin-polarised): 2.2 min on 16 vCPUs (Intel Xeon).", "Our DFT code, r²SCAN single point with electric field gradients on a coarser k-mesh as a check (12 atoms, 540 k-points, spin-polarised): 4.2 min on 4 vCPUs (Intel Xeon).", "Our DFT code, r²SCAN single point (12 atoms, 540 k-points, spin-polarised): 59 s on 16 vCPUs (AMD EPYC).", "Together these used 67 vCPU-minutes."]}}